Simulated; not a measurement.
{"formula": "Y2HfS5", "space_group": "Pnma", "property": "large polarons", "method": {"name": "r²SCAN, by Fröhlich's model and Feynman's solution of it, from the band masses, the Born charges and the vibrations at Γ", "program": "dft", "known_error": "In our tests on six simple semiconductors and halides, the electrons' coupling lay within 20% of the value that follows from measurements in five (listed by Devreese, arXiv:cond-mat/0004497) and was half of it in CuCl (whose measured phonon we took from memory), and holes, edges of d or f bands and compounds of Pb, Bi or Po weren't tested."}, "notes": ["Spin–orbit coupling is left out. Where an edge is made of the levels of Hf, other than s levels, it can change that carrier's mass severalfold, and the other values change with the mass.", "Masses are in electron masses, at the polar phonons' energy from each band edge, and α is the Fröhlich coupling. The model leaves out short-range forces, which can trap a carrier whatever its α.", "The remaining notes are on the crystal's structure and ground state.", "The gap in r²SCAN is typically 20 to 30% too narrow, by our tests."], "structure": {"cell": {"a": 11.546, "b": 7.736, "c": 7.257}, "sites": [["Y", "8d", 0.1788, 0.0026, 0.0217], ["Hf", "4c", 0.4946, 0.25, 0.0749], ["S", "4c", 0.2069, 0.25, 0.3109], ["S", "4c", 0.3192, 0.25, 0.8326], ["S", "4c", 0.4965, 0.25, 0.4466], ["S", "8d", 0.0933, 0.0357, 0.6602]], "relaxed_in": "r²SCAN", "starting_structure": "a measured one from the Crystallography Open Database"}, "values": {"electron_frohlich_coupling": 1.12, "electron_polaron_binding_meV": 44, "electron_polaron_mass_m_e": 0.88, "hole_frohlich_coupling": 1.04, "hole_polaron_binding_meV": 40, "hole_polaron_mass_m_e": 0.79, "mean_longitudinal_polar_phonon_meV": 38}, "ground_state": {"method": "r²SCAN", "program": "dft", "energy_above_hull_meV_per_atom": 12, "magnetic_order": "none"}, "notes_on_the_results": {"notes": ["ε∞ is 7.92 and ε₀ is 17.8, and 1/ε∞ − 1/ε₀, as a mean over directions, is 0.0701. The longitudinal polar modes that screen most lie between 35 and 43 meV.", "Electrons, at Γ: the conductivity mass is 0.71, and α uses ⟨√m⟩² = 0.71. Summed over the polar modes, α is 1.12, and with a mean phonon of 38 meV the length √(ħ/2mω) is 11.8 Å. The polaron is bound by 43.5 meV, and its mass is 0.88.", "Holes, at Γ: the conductivity mass is 0.65, and α uses ⟨√m⟩² = 0.61. Summed over the polar modes, α is 1.04, and with a mean phonon of 38 meV the length √(ħ/2mω) is 12.7 Å. The polaron is bound by 40.5 meV, and its mass is 0.79.", "Each band within 0.12 eV of an edge is calculated out to 0.4 Å⁻¹ from it, and interpolated smoothly between the calculated directions. The conductivity mass is from the carriers' mean squared speed in those bands, by Boltzmann's weights. Their kT is set to two fifths of the phonons' energy, so that a parabolic band's current would be carried at that energy.", "For the coupling and the range of masses, a band is taken as a parabola in each direction, which understates α and the polaron's mass where it flattens further out. Where it doesn't reach the phonons' energy, the parabola is fitted where it comes nearest to that, and is rough. In the coupling, a split-off band counts by its Boltzmann factor at 300 K, or is left out if it's over 0.04 eV away and flat in some direction. A polaron's mass is the conductivity mass times the factor that Feynman's whole solution gives for the ellipsoid that best fits its band."]}, "run_times": {"this_property": ["r²SCAN DFPT Γ-point phonons, permittivity and Born charges with their ground state (32 atoms, 24 k-points, further k-points of its own for the field's response): 6.5 min on 16 vCPUs (Intel Xeon).", "r²SCAN single point with band energies (32 atoms, 18 k-points, bands at 56 k-points): 36 s on 16 vCPUs (Intel Xeon).", "Together these used 1.9 vCPU-hours."]}}